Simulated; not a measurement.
{"title": "On bare α-Al₂O₃(0001), one Al atom takes 3 Cl and then 2 N₂H₄", "sort": "ligand addition", "process": "A model of a step in thermal atomic layer etching. Materials and reagents are varied systematically, so this pair needn't be a known or workable etch.", "surface": "bare α-Al₂O₃(0001). The reacting atom is one of the top Al atoms, chosen for its low coordination. It starts with 3 O as neighbours.", "notation": "Each energy is that of its equation's right side less the left, so it's negative where energy is released. What isn't in square brackets is a gas.", "series": [{"series": "On oxides, a metal atom takes 3 Cl and then 2 N₂H₄", "what_changes": "the surface", "here": "bare α-Al₂O₃(0001)"}, {"series": "On bare α-Al₂O₃(0001), one Al atom takes 3 Cl and then 2 of a neutral base", "what_changes": "the ligand", "here": "N₂H₄"}, {"series": "On bare α-Al₂O₃(0001), one Al atom takes 3 Cl and then one N₂H₄ after another", "what_changes": "their number", "here": 2}], "method": {"slab": "The slab was cut from the bulk crystal, with 4 Al–O₃–Al layers, of which the lowest is held. Its back is bare and relaxed. For this record DFT relaxed all but the 35 held atoms of the slab's 140 (Al₅₆O₈₄), in a periodic cell of 12.58 by 12.58 Å at 120° (1.37 nm²) that is 27.5 Å high.", "dft": "Plane-wave PAW DFT in our DFT code, with a cutoff of 570 eV (around which the plane waves fade out), the Γ point alone, Gaussian smearing of 0.02 eV and a dipole correction. Each gas is one molecule in a box, at the same cutoff. Structures were converged on r²SCAN+rVV10's own forces, to 0.03 eV/Å unless a doubt says otherwise, by our optimiser, in which a learned potential only chooses the next point. Each energy is then a single point with a search for lower electronic states, magnetic ones included. The values in HSE06-D3(BJ), rev-vdW-DF2, RPBE and ωB97M-V are such single points on r²SCAN+rVV10's structures, and not those methods' own minima or saddles. RPBE has no dispersion term, so can put a state that dispersion binds, as it does a large adsorbed molecule, far too high.", "search": "Each changed surface was searched with the potential PET-MAD-S 1.6, learned from r²SCAN without spin, with D3(BJ) added, in 480 to 864 relaxations from random starts, short hot dynamics, ligands placed anew, hops of anions and hops of protons. Only forms in which every ligand is whole and bonded to the reacting atom, and no other metal atom has moved by over 1.6 Å, were counted. Those counts include a deeper search, from new starts and with more moves of anions, for the surface with 3 Cl and 1 N₂H₄ on its Al atom and 3 H on its O atoms, the surface with 3 Cl and 2 N₂H₄ on its Al atom and 3 H on its O atoms and the surface without its Al atom and with 3 H in its place. Some of its starts had the Cl and OH where other ligands' searches had put them. The vacancy was also searched without the limit on moves, which gained 0.1 eV at most. More starts were then made from these states' forms and their relatives' (with other ligands, or more or fewer, on this slab or a like one), and most were first relaxed and ranked with a second learned potential. Such a start led DFT to the given form of [the surface with 3 Cl and 1 N₂H₄ on its Al atom and 3 H on its O atoms]. This record's counts and times leave out that ranking, and the starts that weren't kept. Molecules' shapes and spins were searched with the learned potential OrbMol-v2. DFT relaxed the lowest one or few of each, and its own lowest is given. A lower form may exist.", "crystal": "The bulk crystal is Al₂O₃ in the space group R-3c, relaxed in r²SCAN+rVV10, with a 5×5×5 mesh of k-points."}, "known_errors": ["This sort of step hasn't been checked against measurements on surfaces.", "A search with twice the effort and another seed led DFT to a form of one of the changed surfaces over 0.1 eV lower in 11 of 46 repeated cases (by up to 1.33 eV). Those repeats were made without any deeper search. On halides, slabs with 1.5 to 2.1 times the atoms changed 12 cases' energies by 0.076 eV on average (2.1% of their mean size), and by at most 0.22. VASP, on the same structures and where it found the same total moments, changed 26 cases' energies by 0.035 eV on average (1.3% of their mean size), and by at most 0.18. A finer k-mesh changed 24 cases' energies by 0.007 eV on average (0.2% of their mean size), and by at most 0.08.", "With two or more ligands on the atom, one search alone can miss a far lower form. ", "Molecules and crystals passed our check of the changes between like cases, against measured or tabulated enthalpies, which include the vibrations that these energies lack. r²SCAN+rVV10's mean errors, with their shares of the enthalpies' mean size, were 0.17 eV (5%) for 19 sublimations of halides, 0.10 eV (9%) for 13 gaseous dimers and adducts, 0.31 eV (33%) for 9 gas reactions that each exchange two to four F for Cl (half of it from InF₃ alone) and 0.33 eV (35%) for 4 reactions that form gaseous acetylacetonates. In the first two groups its values mostly lie above the enthalpies. On r²SCAN+rVV10's structures the four shares were 4, 8, 50 and 52% in HSE06-D3(BJ); 11, 10, 39 and 46% in rev-vdW-DF2; 43, 42, 41 and 53% in RPBE; 4, 5, 35 and 24% in ωB97M-V.", "Energies are electronic ones, extrapolated to no smearing, with no zero-point, thermal or entropy terms and no spin–orbit coupling. They hold for this slab and coverage, and the slab's size wasn't varied for this case.", "These are differences between minima. No barrier was calculated, nor any decomposition of the ligands, and each gas is the one written molecule, though some would condense or form larger ones."], "values": [{"quantity": "energy to take up the last ligand", "definition": "[the surface with 3 Cl and 1 N₂H₄ on its Al atom and 3 H on its O atoms] + N₂H₄ → [the surface with 3 Cl and 2 N₂H₄ on its Al atom and 3 H on its O atoms]", "eV": {"r²SCAN+rVV10": -1.76, "HSE06-D3(BJ)": -1.66, "rev-vdW-DF2": -1.6, "RPBE": -1.03, "ωB97M-V": -1.64}, "agreement": "The 4 methods with dispersion agree on the sign, and span 0.16 eV, or 9% of r²SCAN+rVV10's value. RPBE, without dispersion, has the same sign as r²SCAN+rVV10."}, {"quantity": "energy for the atom to leave with its ligands", "definition": "[the surface with 3 Cl and 2 N₂H₄ on its Al atom and 3 H on its O atoms] → [the surface without its Al atom and with 3 H in its place] + AlCl₃(N₂H₄)₂", "eV": {"r²SCAN+rVV10": 4.03, "HSE06-D3(BJ)": 4.19, "rev-vdW-DF2": 3.71, "RPBE": 1.95, "ωB97M-V": 3.96}, "agreement": "The 4 methods with dispersion agree on the sign, and span 0.48 eV, or 12% of r²SCAN+rVV10's value. RPBE, without dispersion, has the same sign as r²SCAN+rVV10."}, {"quantity": "energy of the whole removal from this site", "definition": "[the starting surface] + 3 HCl + 2 N₂H₄ → [the surface without its Al atom and with 3 H in its place] + AlCl₃(N₂H₄)₂", "eV": {"r²SCAN+rVV10": -4.38, "HSE06-D3(BJ)": -4.04, "rev-vdW-DF2": -3.9, "RPBE": -3.25, "ωB97M-V": -4.09}, "agreement": "The 4 methods with dispersion agree on the sign, and span 0.48 eV, or 11% of r²SCAN+rVV10's value. RPBE, without dispersion, has the same sign as r²SCAN+rVV10."}, {"quantity": "energy of the whole removal from the bulk crystal", "definition": "[one Al atom's share of the bulk crystal] + 3 HCl + 2 N₂H₄ → AlCl₃(N₂H₄)₂ + 1.5 H₂O", "eV": {"r²SCAN+rVV10": -1.45, "HSE06-D3(BJ)": -1.28, "rev-vdW-DF2": -1.34, "RPBE": -1.54, "ωB97M-V": -1.25}, "agreement": "The 4 methods with dispersion agree on the sign, and span 0.20 eV, or 14% of r²SCAN+rVV10's value. RPBE, without dispersion, has the same sign as r²SCAN+rVV10."}], "notes": ["In the search for the surface with 3 Cl and 1 N₂H₄ on its Al atom and 3 H on its O atoms, the learned potential met a form 2.03 eV below the given one, in which a ligand was no longer bonded to the reacting atom, and which DFT didn't calculate. That form was passed over, so the state may be metastable.", "With 3 Cl and 1 N₂H₄, the Al atom has moved 4.6 Å from its site, and is already partly removed.", "In the search for the surface with 3 Cl and 2 N₂H₄ on its Al atom and 3 H on its O atoms, the learned potential met a form 2.06 eV below its own lowest, in which a ligand was no longer bonded to the reacting atom, and which DFT didn't calculate. That form was passed over, so the state may be metastable.", "With 3 Cl and 2 N₂H₄, the Al atom has moved 6.4 Å from its site, and is already partly removed.", "In r²SCAN+rVV10 the first N₂H₄'s uptake costs 0.39 eV. So the state with one may be a forced one, or have a lower form, which makes the second's uptake look stronger."], "states": {"about": "All of these are r²SCAN+rVV10's, unless a key names another method. An atom's number is its place in the cell, and a bonded neighbour is any atom within about 1.3 times the sum of the covalent radii. A slab's gap and edges are those of the whole thin slab at its k-points, surface states and underside included, so they aren't the material's own. Where a molecule has no bound empty level, its LUMO is a state of its box. The dipole is the whole cell's, and is positive where its positive end is on top. Numbers differ from state to state. Positions are those of the reacting atom, its ligands and their bonded neighbours, or of the atoms around a vacancy, with the vacuum along +z.", "each": [{"state": "the starting surface", "formula": "Al₅₆O₈₄", "bonded_neighbours_Å": {"Al139": "O130 1.69, O126 1.69, O118 1.69"}, "bonds_that_tie_it_to_the_surface_Å": {"Al139": [1.69, 1.69, 1.69]}, "bader_charges_e": {"Al139": 2.55}, "gap_eV": {"r²SCAN+rVV10": 5.37, "HSE06-D3(BJ)": 6.18}, "band_edges_from_the_vacuum_eV": {"r²SCAN+rVV10": {"highest_filled": -6.65, "lowest_empty": -1.28}, "HSE06-D3(BJ)": {"highest_filled": -7.37, "lowest_empty": -1.19}}, "dipole_e_Å": 0.01, "positions_Å": "O118 10.56 3.56 12.62; O126 8.71 5.81 12.62; O130 7.69 3.08 12.62; Al139 8.98 4.15 12.76"}, {"state": "the surface with 3 Cl and 1 N₂H₄ on its Al atom and 3 H on its O atoms", "formula": "Al₅₆N₂H₇O₈₄Cl₃", "other_starts_relaxed_by_dft_lie_higher_by_eV": [0.58, 0.58, 0.58], "bonded_neighbours_Å": {"Al139": "O123 1.78, N147 2.10, Cl146 2.16, Cl144 2.32, Cl145 2.47", "H141": "O130 0.96", "H142": "O118 0.97", "H143": "O126 0.96"}, "bonds_that_tie_it_to_the_surface_Å": {"Al139": [1.78]}, "ligands'_bonds_to_metal_atoms_Å": ["Cl: Cl144–Al137 2.30, Cl144–Al139 2.32", "Cl: Cl145–Al136 2.25, Cl145–Al139 2.47", "Cl: Cl146–Al139 2.16", "N₂H₄: N147–Al139 2.10, N148–Al134 2.08"], "rise_from_its_starting_place_Å": 1.98, "bader_charges_e": {"Al139": 2.51, "Cl144": -0.85, "Cl145": -0.84, "Cl146": -0.82, "N147": -0.92, "sum over the ligands": -2.52}, "gap_eV": {"r²SCAN+rVV10": 5.1, "HSE06-D3(BJ)": 5.76}, "dipole_e_Å": 0.33}, {"state": "the surface with 3 Cl and 2 N₂H₄ on its Al atom and 3 H on its O atoms", "formula": "Al₅₆N₄H₁₁O₈₄Cl₃", "other_starts_relaxed_by_dft_lie_higher_by_eV": [0.18, 0.24, 0.25, 0.25], "bonded_neighbours_Å": {"Al139": "N146 2.00, N152 2.01, Cl158 2.12, Cl144 2.20, Cl145 2.43", "H141": "O130 0.97", "H142": "O126 0.96", "H143": "O118 0.96"}, "bonds_that_tie_it_to_the_surface_Å": {"Al139": "none"}, "ligands'_bonds_to_metal_atoms_Å": ["Cl: Cl144–Al139 2.20", "Cl: Cl145–Al136 2.29, Cl145–Al139 2.43", "N₂H₄: N146–Al139 2.00, N147–Al137 2.00", "N₂H₄: N152–Al139 2.01, N153–Al134 2.09", "Cl: Cl158–Al139 2.12"], "rise_from_its_starting_place_Å": 3.14, "bader_charges_e": {"Al139": 2.5, "Cl144": -0.81, "Cl145": -0.83, "N146": -0.98, "N152": -0.95, "Cl158": -0.84, "sum over the ligands": -2.54}, "gap_eV": {"r²SCAN+rVV10": 4.92, "HSE06-D3(BJ)": 5.6}, "band_edges_from_the_vacuum_eV": {"r²SCAN+rVV10": {"highest_filled": -6.15, "lowest_empty": -1.23}, "HSE06-D3(BJ)": {"highest_filled": -6.91, "lowest_empty": -1.32}}, "dipole_e_Å": 0.33, "positions_Å": "O118 -2.10 3.55 12.56; O126 8.71 5.76 12.60; O130 7.66 3.11 12.62; Al134 0.91 2.57 13.07; Al136 5.43 1.02 13.07; Al137 4.46 5.71 13.02; Al139 3.58 2.61 15.90; H141 8.38 3.76 12.69; H142 8.87 6.14 13.47; H143 -2.02 3.26 13.47; Cl144 1.92 4.06 15.83; Cl145 5.38 1.06 15.36; N146 4.88 3.87 15.06; N147 4.56 5.30 14.97; H148 5.78 3.77 15.52; H149 5.06 3.50 14.06; H150 3.66 5.42 15.44; H151 5.27 5.83 15.47; N152 2.47 1.13 15.11; N153 1.09 1.42 14.80; H154 2.86 0.82 14.20; H155 2.53 0.31 15.72; H156 0.67 0.55 14.44; H157 0.62 1.72 15.66; Cl158 3.86 2.33 17.98"}, {"state": "N₂H₄", "formula": "N₂H₄", "other_starts_relaxed_by_dft_lie_higher_by_eV": [0.12], "bader_charges_e": {"N1": -0.69}}, {"state": "the surface without its Al atom and with 3 H in its place", "formula": "Al₅₅H₃O₈₄", "bonded_neighbours_Å": {"H140": "O130 0.96", "H141": "O126 0.97", "H142": "O118 0.96", "O130": "H140 0.96, Al111 1.80, Al102 1.89", "O118": "H142 0.96, Al107 1.80, Al104 1.89", "O126": "H141 0.97, Al112 1.79, Al105 1.86"}, "gap_eV": {"r²SCAN+rVV10": 5.38, "HSE06-D3(BJ)": 6.21}, "dipole_e_Å": 0.02, "positions_Å": "O118 10.51 3.57 12.57; O126 8.73 5.80 12.60; O130 7.70 3.14 12.57; H140 7.38 3.18 13.48; H141 8.92 4.85 12.69; H142 10.59 3.30 13.48"}, {"state": "AlCl₃(N₂H₄)₂", "formula": "AlN₄H₈Cl₃", "bonded_neighbours_Å": {"Al1": "N5 2.03, N11 2.03, Cl2 2.18, Cl3 2.18, Cl4 2.18"}, "bader_charges_e": {"Al1": 2.5, "Cl2": -0.84, "Cl3": -0.84, "Cl4": -0.84, "N5": -0.89, "N11": -0.89}, "homo_lumo_gap_eV": {"r²SCAN+rVV10": 6.06, "HSE06-D3(BJ)": 6.58}, "positions_Å": "Al1 8.47 8.99 8.28; Cl2 9.57 8.45 6.47; Cl3 6.33 9.43 8.20; Cl4 9.51 9.08 10.20; N5 8.85 10.95 7.96; N6 10.25 11.39 7.90; H7 8.40 11.52 8.67; H8 8.42 11.26 7.08; H9 10.64 11.05 8.77; H10 10.66 10.78 7.19; N11 8.07 7.01 8.58; N12 7.28 6.63 9.75; H13 8.93 6.48 8.63; H14 7.58 6.63 7.77; H15 6.44 7.20 9.67; H16 7.79 7.05 10.53"}, {"state": "HCl", "formula": "HCl", "bonded_neighbours_Å": {"H1": "Cl2 1.28"}, "bader_charges_e": {"H1": 0.29, "Cl2": -0.29}}, {"state": "H₂O", "formula": "H₂O", "bonded_neighbours_Å": {"H1": "O2 0.96"}, "bader_charges_e": {"H1": 0.57, "O2": -1.14}}]}, "run_times": ["r²SCAN+rVV10 relaxation in our DFT code, with the learned potential PET-MAD choosing the steps, 13 runs (140 to 158 atoms): 36 to 347 s each on 16 vCPUs (AMD EPYC, AMD EPYC 9755, Intel Xeon).", "r²SCAN+rVV10 single point in our DFT code, with a search for lower electronic states, 13 runs (140 to 158 atoms): 47 to 172 s each on 16 vCPUs (AMD EPYC, AMD EPYC 9755, Intel Xeon, Intel Xeon Platinum 8488C).", "search for low forms with the learned potential PET-MAD and D3(BJ), 26 runs (142 to 170 atoms): 1,371 to 8,160 s each on 16 vCPUs (AMD EPYC, Intel Xeon).", "search for low forms with the learned potential PET-MAD and D3(BJ) (140 atoms): 2,277 s on 32 vCPUs (Intel Xeon).", "rev-vdW-DF2 single point in our DFT code, with a search for lower electronic states, 5 runs (140 to 158 atoms): 32 to 107 s each on 16 vCPUs (AMD EPYC, AMD EPYC 9755, Intel Xeon).", "RPBE single point in our DFT code, with a search for lower electronic states, 5 runs (140 to 158 atoms): 20 to 74 s each on 16 vCPUs (AMD EPYC, AMD EPYC 9755, Intel Xeon).", "HSE06-D3(BJ) single point in our DFT code, with a search for lower electronic states, 3 runs (140 to 142 atoms): 14 to 16 s each on one H200.", "ωB97M-V single point in our DFT code, with a search for lower electronic states, 2 runs (140 to 142 atoms): 20 to 26 s each on one H200.", "HSE06-D3(BJ) single point in our DFT code, with a search for lower electronic states, 2 runs (152 to 158 atoms): 15 to 23 s each on one H100.", "ωB97M-V single point in our DFT code, with a search for lower electronic states, 3 runs (142 to 158 atoms): 30 to 37 s each on one H100.", "search for a molecule's low forms with the learned potential OrbMol-v2, 4 runs (2 to 16 atoms): 8 to 60 s each on 8 vCPUs (AMD EPYC).", "r²SCAN+rVV10 relaxation of a molecule in our DFT code, with the learned potential OrbMol-v2 choosing the steps, 5 runs (2 to 16 atoms): 13 to 35 s each on 16 vCPUs (AMD EPYC).", "r²SCAN+rVV10 single point of a molecule in our DFT code, with a search for lower electronic states, 5 runs (2 to 16 atoms): 27 to 92 s each on 8 vCPUs (AMD EPYC, Intel Xeon).", "rev-vdW-DF2 single point of a molecule in our DFT code, with a search for lower electronic states, 4 runs (2 to 16 atoms): 18 to 55 s each on 8 vCPUs (AMD EPYC, AMD EPYC 9755).", "RPBE single point of a molecule in our DFT code, with a search for lower electronic states, 4 runs (2 to 16 atoms): 9 to 28 s each on 8 vCPUs (AMD EPYC, Intel Xeon).", "HSE06-D3(BJ) single point of a molecule in our DFT code, with a search for lower electronic states, 3 runs (2 to 6 atoms): 17 to 21 s each on 8 vCPUs (AMD EPYC).", "ωB97M-V single point of a molecule in our DFT code, with a search for lower electronic states, 3 runs (2 to 6 atoms): 60 to 74 s each on 8 vCPUs (AMD EPYC).", "HSE06-D3(BJ) single point of a molecule in our DFT code, with a search for lower electronic states (16 atoms): 12 s on one H100.", "ωB97M-V single point of a molecule in our DFT code, with a search for lower electronic states (16 atoms): 19 s on one H100.", "r²SCAN+rVV10 single point of the bulk crystal in our DFT code, with a search for lower electronic states (10 atoms): 4 s on 16 vCPUs (AMD EPYC).", "rev-vdW-DF2 single point of the bulk crystal in our DFT code, with a search for lower electronic states (10 atoms): 5 s on 16 vCPUs (AMD EPYC).", "RPBE single point of the bulk crystal in our DFT code, with a search for lower electronic states (10 atoms): 4 s on 16 vCPUs (AMD EPYC).", "HSE06-D3(BJ) single point of the bulk crystal in our DFT code, with a search for lower electronic states (10 atoms): 13 s on one H200.", "ωB97M-V single point of the bulk crystal in our DFT code, with a search for lower electronic states (10 atoms): 15 s on one H200."]}